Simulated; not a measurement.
{"formula": "SrPd3Ag2", "space_group": "P6/mmm", "property": "electric field gradients and quadrupole couplings", "method": {"name": "r²SCAN", "program": "our DFT code", "known_error": "In our tests on 74 crystals, 83 quadrupole couplings of various elements lay typically 10% from the measured ones, and within 25% four times in five, though small ones can be far off."}, "notes": ["The gradients are for atoms at rest. Vzz is the tensor's principal value of largest size. A coupling is the size of eQVzz/h, for the isotope's tabulated quadrupole moment Q (Stone, IAEA, INDC(NDS)-0833, 2021).", "The gradient at Pd is what is left of large parts that cancel. In our repeats of gradients over 0.3 × 10²¹ V/m² that passed our other checks, our DFT code's and VASP's sizes differed by over a quarter at 3 of 36 sites of Pd and 12 of 55 of Pt."], "caution": "Some of these results are doubtful; see the notes after them.", "structure": {"cell": {"a": 5.519, "c": 4.461}, "sites": [["Sr", "1a", 0, 0, 0], ["Pd", "3g", 0.5, 0, 0.5], ["Ag", "2c", "1/3", "2/3", 0]], "relaxed_in": "r²SCAN", "starting_structure": "a calculated one from the Open Quantum Materials Database"}, "values": {"sites": {"Sr": {"Vzz_1e21_V_per_m2": 3.13, "asymmetry": 0.0, "isotope": "87Sr", "quadrupole_coupling_size_MHz": 23.1, "highest_NQR_line_MHz": 3.85}, "Pd": {"Vzz_1e21_V_per_m2": -5.62, "asymmetry": 0.96, "Vzz_axis": "at right angles to c", "isotope": "105Pd", "quadrupole_coupling_size_MHz": 89.7, "highest_NQR_line_MHz": 23.9}, "Ag": {"Vzz_1e21_V_per_m2": -11.6, "asymmetry": 0.0}}}, "ground_state": {"method": "r²SCAN", "program": "our DFT code", "energy_above_hull_meV_per_atom": 16, "magnetic_order": "none"}, "notes_on_the_results": {"notes": ["By Löwdin's projections, Pd's d orbitals hold 9.45 electrons, and dxy + dx²−y² − (dxz + dyz)/2 − dz² is +0.11, with z along the axis of Vzz. These counts move charge from anions to cations, so they compare only between sites with like neighbours, and to about 0.03 electron. A positive imbalance makes Vzz more positive, but uneven p orbitals, which aren't counted, often outweigh it.", "At Sr and Ag, a coarser mesh of k-points may change the gradient by up to a quarter, or by 0.04 × 10²¹ V/m² where it is small.", "Where the asymmetry is near 1, Vzz's sign and axis say little."]}, "run_times": {"this_property": ["Our DFT code, r²SCAN single point with electric field gradients, 2 runs (6 atoms): 17 s (2,016 k-points) and 28 s (4,050 k-points) on 4 vCPUs (AMD EPYC).", "Our DFT code, r²SCAN single point (6 atoms, 891 k-points): 16 s on 4 vCPUs (AMD EPYC).", "Together these used 4.1 vCPU-minutes."]}}